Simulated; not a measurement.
{"formula": "RbNaS", "space_group": "P4/nmm", "property": "point defect", "of": {"defect": "Na vacancy"}, "method": {"name": "r²SCAN+rVV10 supercell at one k-point, searched from several starting structures in PBEsol, corrected for its size, and set against HSE06's band edges", "program": "VASP 6.6.1, with our DFT code for the band edges and the permittivity, and pydefect 0.10.1 for the correction", "known_error": "This sort of defect wasn't checked systematically, but donors' levels deeper than 0.1 eV were 0.4 eV from measured ones on average, and anion vacancies' 0.6 eV, and localised holes were up to 0.8 eV too deep; formation energies were 0.5 eV off for Schottky and Frenkel pairs, nearly all in halides, and a like calculation of neutral oxygen vacancies was 0.8 eV off."}, "notes": ["Charges from +1 to −1 were calculated, in a supercell of 48 atoms whose images lie 12.0 Å apart. There, at one mean-value k-point, away from Γ, VASP relaxed six defect structures with PBEsol, and then, with r²SCAN+rVV10, the best at each charge that the defect held. A relaxation stops, often at its first step in the second functional, once it is predicted to gain under 4 meV more in the first or 8 meV in the second, and that gain is counted. One that runs out of steps may have up to 50 meV left. The size correction (after Kumagai and Oba) uses a static permittivity of 6.9 to 7.6 by axis.", "The remaining notes are on the crystal's structure and ground state.", "The gap in r²SCAN+rVV10 is typically 20 to 30% too narrow, by our tests."], "caution": "Some of these results are doubtful; see the notes after them.", "values": {"host_band_gap_eV": 3.46, "stable_charges": [0, -1], "further_charges_may_be_stable": true, "transition_levels": [{"charges": "0/-1", "above_valence_band_eV": 0.99, "below_conduction_band_eV": 2.48, "kind": "hole localised at the defect"}], "formation_energy_with_fermi_level_at_valence_band_top_eV": {"0": 1.14, "-1": 2.13}, "formation_energy_with_fermi_level_in_mid_gap_eV": 0.4, "growth_for_these_energies": {"favours_the_defect": "most", "chemical_potentials_from_elements_at_0_K_eV": {"Na": -1.69}, "in_equilibrium_with": ["solid Rb₂S₂ from the Materials Project"]}, "opposite_growth": {"chemical_potentials_from_elements_at_0_K_eV": {"Na": 0.0}, "in_equilibrium_with": ["elemental Na"], "adds_to_formation_energy_eV": 1.69}, "unpaired_electrons": {"0": 1, "-1": 0}, "capture_of_a_carrier": {"charge_before": 0, "captures": "electron", "zero_phonon_line_eV": 2.48, "relaxation_energy_eV": 0.52, "mean_phonon_energy_meV": 22, "huang_rhys_factor": 23.6, "classical_barrier_to_nonradiative_capture_eV": 1.87, "emission_peak_if_radiative_eV": 1.96, "emission_width_at_300_K_eV": 0.4}}, "structure": {"origin_choice": 2, "cell": {"a": 4.664, "c": 7.508}, "sites": [["Rb", "2c", 0.25, 0.25, 0.3509], ["Na", "2a", 0.75, 0.25, 0], ["S", "2c", 0.25, 0.25, 0.7943]], "relaxed_in": "r²SCAN+rVV10", "starting_structure": "a measured one from the Crystallography Open Database"}, "ground_state": {"method": "r²SCAN+rVV10", "program": "our DFT code", "energy_above_hull_meV_per_atom": 0, "magnetic_order": "none"}, "notes_on_the_results": {"notes": ["Aligned by the mean electrostatic potential, HSE06's valence-band top lies 0.41 eV below r²SCAN+rVV10's, and its conduction-band bottom 0.08 eV above r²SCAN+rVV10's, whose gap is 2.98 eV with the supercell's settings. Unless it is said below, a deep level stays put while those edges move, so its depth changes by that edge's shift.", "At the level (0/−1) the hole is localised on a single S (one with 3 Na and 5 Rb neighbours). Its energy is taken from the orbital that it empties, in the distorted cell with that orbital filled, since r²SCAN would spread it out, and moves with the valence-band top from r²SCAN to HSE06. It isn't known whether the defect can turn positive, since no starting structure put a second hole into the first one's distortion.", "At a charge of −1, its 4 nearest S (at first 2.80 Å away) move about 0.2 Å outwards, and its 4 nearest Na (at first 3.30 Å away) move about 0.1 Å inwards. At a charge of 0 the defect has the localised hole. 74% of its orbital is on one S. The S's 3 bonds to Na, of 2.73 to 2.80 Å, lengthen by 0.08 Å, and its 5 bonds to Rb, of 3.28 to 3.38 Å, lengthen by between 0.13 and 0.17 Å.", "At a charge of 0 the defect can capture an electron from the conduction-band bottom, which frees 2.48 eV. The atoms then move, by 3.1 amu^½ Å in mass-weighted distance, and give 0.52 eV to phonons, so the emission peaks at 1.96 eV. Of that relaxation, 0.27 eV is the correction for the cell's size, mostly for the ions' polarisation beyond it. The motion and its forces are only those within the cell. By the forces that set off that motion, the phonons' mean energy is 22 meV, and so the Huang–Rhys factor is 24. That makes the band 0.25 eV wide at half its height in the cold, and 0.40 eV at 300 K. The two states' parabolas cross 1.9 eV up, which is the classical barrier to capture without light. Any error in HSE06's gap passes into these energies. Stiff modes rule the phonons' mean energy, so the Huang–Rhys factor is a lower bound. In our tests in GaN, this method's emission peaks were 0.15 to 0.9 eV too low.", "By this method a hole also traps itself in the perfect crystal, by 0.19 eV, so no more than the rest of its depth binds it to the defect.", "With the Fermi level less than 1.34 eV below the conduction-band bottom its energy is below zero, so it would form until it had pushed the Fermi level back.", "HSE06 often makes so wide a gap too narrow, by a few tenths of an eV or, in the widest, by over 2 eV, so levels may lie further from one edge or both than is given, and one just inside the true gap may be missed. The edges' error also passes into the formation energies of charged states, and of those with a shallow or localised carrier.", "The remaining notes are on the crystal's structure and ground state.", "Learned potentials relaxed some other structures of this formula and put them higher, and DFT didn't calculate them, so one may still be lower."]}, "run_times": {"this_property": ["Our DFT code, r²SCAN single point, 2 runs (6 atoms): 6 s (75 k-points) and 9 s (256 k-points) on 4 vCPUs (AMD EPYC).", "Our DFT code, r²SCAN single point with band energies, 3 runs (6 atoms, 75 k-points): from 4 s (bands at 5 k-points) to 10 s (bands at 63 k-points) on 4 vCPUs (AMD EPYC), summing to 22 s.", "Our DFT code, HSE06 single point (6 atoms, 32 k-points): 8 s on 16 vCPUs (Intel Xeon).", "Our DFT code, r²SCAN single point with band energies (6 atoms, 128 k-points, bands at 4 k-points): 5 s on 4 vCPUs (Intel Xeon).", "Our DFT code, r²SCAN DFPT Γ-point phonons, permittivity and Born charges with their ground state (6 atoms, 75 k-points, further k-points of its own for the field's response): 22 s on 4 vCPUs (Intel Xeon).", "pydefect, finite-size charge corrections, 8 runs: 2 to 4 s each on 4 vCPUs (Intel Xeon), summing to 21 s.", "Its runs, timed or not, include those on the perfect crystal, and any on an element, but not those behind its hull of competing phases."]}}